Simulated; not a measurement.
{"material": "amorphous Ti₄₂Bi₃₃Nb₂₅ oxide", "nominal_atomic_percent": {"Bi": 11.15, "Nb": 8.45, "O": 66.22, "Ti": 14.19}, "how_its_cells_were_made": "The learned potential PET-MAD-S 1.6 cooled 6 melts of about 102 atoms (starting temperature 3500 to 4100 K) at 77 to 90 K/ps, with its pressure corrected to DFT's, to 45% of their starting temperature, and then to 300 K in a few ps. VASP, in r²SCAN+rVV10 without spin, then relaxed each glass's atoms and volume at 0 K. Springs kept the hot anions from pairing. So fast a quench leaves more disorder than a real glass has, and the composition may really crystallise or unmix.", "cell": "Number 6 of 6. One cell's values scatter about the glass's.", "atoms_in_the_cell": {"Bi": 11, "Nb": 9, "O": 67, "Ti": 14}, "structure": {"method": "A learned potential's quench, last relaxed in r²SCAN+rVV10 by our DFT code.", "cubic_cell_side_angstrom": 11.0, "positions_angstrom": {"Bi": [[6.74, 2.19, 0.91], [9.89, 7.19, 10.11], [7.03, 0.63, 7.44], [10.53, 9.5, 7.21], [3.41, 10.11, 6.04], [0.24, 1.03, 3.84], [5.42, 5.1, 9.53], [10.18, 4.04, 0.52], [3.83, 2.71, 5.72], [8.38, 3.14, 3.82], [5.31, 8.7, 10.36]], "Nb": [[0.63, 8.89, 2.32], [4.14, 1.12, 9.01], [7.05, 7.58, 7.51], [8.64, 9.89, 1.12], [8.76, 4.04, 8.21], [0.89, 1.9, 6.96], [10.11, 1.2, 9.63], [1.57, 7.22, 5.45], [3.12, 10.83, 1.53]], "O": [[7.83, 6.83, 5.74], [4.23, 10.21, 3.17], [2.64, 6.94, 7.21], [8.94, 2.79, 10.08], [8.74, 7.84, 8.16], [3.05, 8.08, 4.49], [8.13, 8.68, 2.77], [1.15, 3.17, 5.7], [0.6, 2.53, 10.27], [2.41, 4.06, 0.61], [9.48, 6.19, 3.72], [10.38, 2.54, 7.91], [10.11, 10.33, 2.79], [9.88, 5.07, 9.49], [3.51, 6.09, 10.37], [1.79, 10.31, 2.94], [5.39, 5.02, 4.99], [2.48, 1.0, 5.74], [0.45, 8.07, 3.96], [6.0, 6.71, 0.44], [4.86, 1.67, 7.33], [0.43, 5.64, 5.04], [4.14, 9.0, 1.16], [2.08, 7.74, 1.91], [4.42, 4.76, 7.65], [1.51, 9.17, 6.2], [5.24, 3.98, 1.36], [4.96, 1.28, 4.76], [7.5, 2.74, 7.85], [5.51, 7.5, 3.31], [5.36, 7.27, 6.13], [8.55, 3.15, 1.71], [9.04, 1.13, 4.18], [0.61, 0.17, 8.9], [4.62, 1.25, 1.7], [3.48, 10.97, 10.55], [3.14, 10.62, 8.16], [10.8, 7.35, 6.54], [3.83, 6.18, 2.17], [9.7, 0.25, 0.22], [10.8, 3.27, 3.42], [1.13, 5.35, 2.39], [3.93, 2.67, 10.12], [7.21, 10.97, 1.7], [2.86, 3.36, 3.35], [9.12, 9.43, 5.52], [8.91, 0.28, 8.54], [3.26, 8.42, 9.58], [2.38, 2.23, 8.2], [6.63, 2.15, 3.03], [8.99, 5.97, 0.82], [2.76, 5.58, 5.07], [7.95, 8.88, 10.81], [1.03, 6.5, 10.76], [2.17, 1.51, 1.53], [7.43, 5.39, 8.27], [0.9, 8.37, 9.03], [10.12, 8.29, 1.27], [9.36, 4.64, 6.47], [1.5, 9.89, 0.49], [6.53, 9.3, 7.55], [7.16, 5.73, 2.95], [10.96, 0.52, 6.03], [5.92, 0.53, 9.33], [6.77, 10.44, 4.44], [5.66, 7.11, 8.83], [1.76, 4.91, 8.85]], "Ti": [[1.97, 9.82, 9.67], [3.87, 8.11, 2.82], [1.22, 4.35, 3.88], [2.2, 6.8, 9.18], [3.41, 2.89, 1.69], [5.67, 0.45, 3.39], [9.7, 6.2, 5.61], [8.53, 10.18, 4.09], [4.07, 5.92, 6.35], [8.62, 6.88, 2.37], [5.59, 5.75, 1.86], [2.11, 3.42, 9.73], [2.26, 5.98, 1.04], [6.3, 6.47, 4.66]]}}, "density": {"method": "The volume that VASP's r²SCAN+rVV10 gave after the learned potential's quench.", "known_error": "It was 4% from the measured density (root mean square) in 45 oxide glasses and dense films.", "g_per_cm3": 6.08}, "thermal_conductivity": {"method": "Calculated by the harmonic theory of Allen and Feldman, in r²SCAN+rVV10 without spin, by our plane-wave PAW DFT code. That relaxed the cell's atoms again at its volume, to 0.003 eV/Å, and found its force constants by perturbation theory, at 500 eV and Γ. They were interpolated to 4×4×4 wavevectors, with the long-ranged forces of the Born charges. A mode's diffusivity sums its couplings to the others by the heat flux, and we gave that sum's delta function a Gaussian's standard deviation of 1 meV, which is four spacings of the lower half of the modes. The modes have Bose–Einstein statistics, and the structure is frozen at every temperature. Anharmonicity, the long free paths of sound waves, any electrons' heat and a film's interfaces are left out.", "known_error": "It usually reads low, and it failed its check on films. For about 55 bulk oxide glasses at room temperature, it gave a median 0.8 of the measured value, and 0.65 to 1.1 for eight in ten. About a quarter of those were measured as diffusivities, which we multiplied by our own heat capacities. For 19 oxide and nitride films the median was 0.8 too, but that range was 0.5 to 1.6, and it predicted the changes between one laboratory's films no better than assuming none. In–Zn and In–Ga–Zn oxides read 0.45 to 0.75, and no oxide of Hf or Zr could be checked. Other temperatures are nearly unchecked, and the cold values can be much lower still, as Si₃N₄'s was at 100 K.", "at_300_k_w_per_m_k": 0.853, "along_x_y_and_z_at_300_k_w_per_m_k": [0.82, 0.915, 0.825], "by_temperature_w_per_m_k": {"100 K": 0.393, "150 K": 0.567, "200 K": 0.695, "250 K": 0.787, "300 K": 0.853, "400 K": 0.937, "500 K": 0.984, "600 K": 1.01}}, "dielectric_response": {"method": "Perturbation theory in r²SCAN+rVV10 by our DFT code, on a shifted 2×2×2 mesh, with the ions' part from the harmonic modes at Γ. One soft mode can dominate that part in a cell.", "known_error": "These weren't themselves checked against measurements. In 356 oxide cells both constants were a median 2% above those of a method in VASP, whose static constant erred by about 25% against measured oxides. That one was 1.6 to 1.8 times too high for five of nine films with much La or Zr, and only 0.4 to 0.6 of the four highest measured constants, those of Nb₂O₅, SrTa₂O₆, LaLuO₃ and a bismuth borate.", "electronic_dielectric_constant": 5.47, "static_dielectric_constant": 31.4, "mean_born_charges_e": {"Bi": 4.6, "Nb": 6.37, "O": -2.69, "Ti": 5.17}}, "run_times": ["r²SCAN+rVV10 relaxation, perturbation theory with a field and Allen–Feldman sums in our DFT code (101 atoms): 638 s on 16 vCPUs (AMD EPYC)."]}